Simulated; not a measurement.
{"formula": "ZrV2O7", "space_group": "Pa-3", "property": "orbital make-up of the electronic states", "method": {"name": "r²SCAN, with Löwdin's projections of the states", "program": "our DFT code", "known_error": "In our tests on 61 crystals, our DFT code and VASP agreed within 0.05 eV on a centre and 1 point on a share nine times in ten, but another choice of orbitals often changes a share by 10 to 60% of itself, and typically moves a centre by 0.1 eV, or by 0.3 for an early metal's d and 0.7 for a metal's p."}, "notes": ["Our DFT code projects the states on free atoms' orbitals, made orthogonal by Löwdin's method, and our own script averages over energy, so counts and shares are approximate.", "A shell's centre is the mean energy of the middle 80% of its filled states, over all its element's atoms, and its marks are the means around their 10% and 90% points. Its count includes its share of the bonds, so a formally empty shell has one too.", "What a shell has below the lowest energy that is counted, as in the 2s bands of N, O and F, is left out, so its count can be short.", "Energies are from the valence-band top, and states are counted down to −12 eV. A shell may have gaps between its marks, so its centre is a mean and needn't be a level. Weight in a distant band can pull a mark far out, and the centre too.", "The shares of the highest filled and the lowest empty state are means over any states that are degenerate with them. Those within 0.3 eV can differ, since a flatter band nearby can outweigh that state.", "The rest of the states lies in shells that aren't named, such as most elements' outer s, or in no orbital, as between the atoms. Most metals' empty p shells aren't projected on, so their neighbours' counts and shares take in part of that weight.", "The remaining notes are on the crystal's structure and ground state.", "In our tests on thirteen oxides of pentavalent V, the gap in r²SCAN was from 13% narrower than the measured one to 30% wider, and more often wider."], "values": {"filled_shells": {"Zr 4d": {"electrons_per_atom": 1.6, "centre_eV": -2.96, "lower_mark_eV": -4.1, "upper_mark_eV": -1.2}, "V 3d": {"electrons_per_atom": 2.9, "centre_eV": -3.08, "lower_mark_eV": -4.1, "upper_mark_eV": -1.8}, "O 2p": {"electrons_per_atom": 4.8, "centre_eV": -1.95, "lower_mark_eV": -3.9, "upper_mark_eV": -0.3}}, "shares_within_0.3_eV_of_the_valence_band_top_percent": {"O 2p": 97, "V 3d": 1, "Zr 4d": 1, "the rest": 1}, "shares_within_0.3_eV_of_the_conduction_band_bottom_percent": {"V 3d": 67, "Zr 4d": 19, "O 2p": 12, "the rest": 1}, "shares_of_the_highest_filled_state_percent": {"O 2p": 98, "V 3d": 1, "the rest": 1}, "shares_of_the_lowest_empty_state_percent": {"V 3d": 69, "Zr 4d": 23, "O 2p": 8, "the rest": 1}}, "structure": {"cell": {"a": 8.914}, "sites": [["Zr", "4a", 0, 0, 0], ["V", "8c", 0.3858, 0.3858, 0.3858], ["O", "4b", 0.5, 0.5, 0.5], ["O", "24d", 0.0635, 0.7051, 0.4082]], "relaxed_in": "r²SCAN", "starting_structure": "a calculated one from the Materials Project"}, "ground_state": {"method": "r²SCAN", "program": "our DFT code", "energy_above_hull_meV_per_atom": 0, "magnetic_order": "none"}, "run_times": {"this_property": ["Our DFT code, r²SCAN single point with density of states (40 atoms, 3×3×3 k-mesh, 7×7×7 k-mesh for the density of states): 35 s on 16 vCPUs (AMD EPYC)."]}}